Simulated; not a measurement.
{"material": "amorphous Si₅₀B₄₅Ti₅ oxide", "nominal_atomic_percent": {"B": 16.22, "O": 63.96, "Si": 18.02, "Ti": 1.8}, "how_its_cells_were_made": "The learned potential PET-MAD-S 1.6 cooled 6 melts of about 99 atoms (starting temperature 4200 to 4500 K) at 120 K/ps, with its pressure corrected to DFT's, to 45% of their starting temperature, and then to 300 K in a few ps. VASP, in r²SCAN+rVV10 without spin, then relaxed each glass's atoms and volume at 0 K. Springs kept the hot anions from pairing. So fast a quench leaves more disorder than a real glass has, and the composition may really crystallise or unmix.", "cell": "Number 5 of 6. One cell's values scatter about the glass's.", "atoms_in_the_cell": {"B": 16, "O": 62, "Si": 17, "Ti": 2}, "structure": {"method": "A learned potential's quench, last relaxed in r²SCAN+rVV10 by our DFT code.", "cubic_cell_side_angstrom": 11.294, "positions_angstrom": {"B": [[5.42, 8.64, 3.25], [1.24, 2.86, 4.24], [2.54, 7.63, 9.24], [4.72, 1.51, 2.89], [4.01, 6.21, 7.99], [10.85, 9.46, 0.33], [3.99, 10.75, 9.44], [10.14, 7.74, 7.4], [8.05, 0.65, 8.75], [1.82, 9.7, 8.4], [9.63, 5.97, 8.76], [4.77, 4.51, 1.42], [11.03, 0.29, 1.7], [8.61, 4.8, 10.64], [1.79, 11.08, 3.24], [8.78, 1.2, 1.91]], "O": [[9.0, 2.69, 5.66], [1.24, 5.47, 6.68], [8.66, 5.18, 9.32], [2.71, 9.89, 5.82], [0.62, 10.2, 8.05], [8.16, 11.28, 2.06], [8.37, 1.71, 7.96], [2.17, 8.37, 8.1], [7.52, 4.11, 11.05], [8.1, 2.36, 1.67], [5.0, 5.67, 0.76], [0.96, 0.25, 2.28], [4.25, 0.76, 9.76], [4.25, 0.73, 5.99], [6.63, 1.67, 5.89], [1.85, 0.88, 6.91], [9.5, 6.5, 7.53], [2.22, 3.48, 8.19], [2.72, 10.52, 9.02], [5.83, 3.72, 1.78], [7.49, 8.99, 9.92], [4.92, 9.76, 9.54], [2.25, 9.79, 3.21], [6.75, 0.53, 9.17], [1.91, 8.09, 10.32], [10.77, 6.3, 9.49], [2.12, 2.52, 0.2], [4.55, 9.03, 4.23], [5.71, 0.59, 2.71], [5.08, 5.38, 8.12], [10.07, 8.99, 10.6], [4.69, 3.35, 6.43], [6.22, 10.45, 0.49], [10.61, 0.79, 6.67], [10.14, 1.26, 2.05], [11.27, 7.87, 6.68], [6.12, 1.95, 11.25], [3.53, 6.67, 6.83], [8.99, 11.04, 9.15], [3.69, 1.56, 2.01], [0.0, 2.32, 4.51], [3.0, 7.48, 1.26], [10.66, 10.75, 0.69], [2.18, 0.61, 4.28], [0.28, 3.98, 10.22], [2.18, 7.61, 4.7], [0.53, 1.35, 9.12], [9.49, 8.77, 8.07], [5.2, 7.47, 2.59], [9.63, 5.1, 0.22], [0.47, 8.66, 1.0], [5.45, 2.9, 8.92], [6.49, 9.42, 2.91], [0.86, 6.1, 0.47], [1.61, 2.98, 2.93], [5.38, 8.04, 0.01], [11.23, 3.28, 6.96], [7.12, 3.91, 7.16], [3.39, 6.59, 9.2], [3.49, 4.18, 1.69], [4.75, 2.32, 4.0], [1.99, 3.36, 5.31]], "Si": [[1.44, 3.88, 6.79], [7.77, 2.51, 6.68], [9.0, 9.44, 9.44], [6.62, 10.77, 2.02], [10.52, 2.25, 5.92], [11.07, 5.39, 10.81], [2.66, 2.79, 1.72], [5.57, 3.93, 7.67], [2.75, 0.22, 5.76], [0.5, 0.5, 7.73], [6.06, 9.33, 10.62], [5.66, 1.57, 9.77], [4.6, 7.18, 1.12], [6.94, 3.05, 0.81], [2.95, 9.0, 4.45], [1.56, 7.56, 0.52], [5.09, 2.04, 5.55]], "Ti": [[1.72, 7.17, 6.41], [1.48, 2.76, 9.76]]}}, "density": {"method": "The volume that VASP's r²SCAN+rVV10 gave after the learned potential's quench.", "known_error": "It was 4% from the measured density (root mean square) in 45 oxide glasses and dense films.", "caution": "Some of these results are doubtful; see the notes after them.", "g_per_cm3": 2.0, "notes_on_the_results": {"caution": ["In this cell, 11% of the volume lies over 2.2 Å from any atom, where another cell of this glass has 5%. Such holes can put the density, the conductivity and the dielectric constants far under a dense film's."]}}, "thermal_conductivity": {"method": "Calculated by the harmonic theory of Allen and Feldman, in r²SCAN+rVV10 without spin, by our plane-wave PAW DFT code. That relaxed the cell's atoms again at its volume, to 0.003 eV/Å, and found its force constants by perturbation theory, at 500 eV and Γ. They were interpolated to 4×4×4 wavevectors, with the long-ranged forces of the Born charges. A mode's diffusivity sums its couplings to the others by the heat flux, and we gave that sum's delta function a Gaussian's standard deviation of 1.8 meV, which is four spacings of the lower half of the modes. The modes have Bose–Einstein statistics, and the structure is frozen at every temperature. Anharmonicity, the long free paths of sound waves, any electrons' heat and a film's interfaces are left out.", "known_error": "It usually reads low, and it failed its check on films. For about 55 bulk oxide glasses at room temperature, it gave a median 0.8 of the measured value, and 0.65 to 1.1 for eight in ten. About a quarter of those were measured as diffusivities, which we multiplied by our own heat capacities. For 19 oxide and nitride films the median was 0.8 too, but that range was 0.5 to 1.6, and it predicted the changes between one laboratory's films no better than assuming none. In–Zn and In–Ga–Zn oxides read 0.45 to 0.75, and no oxide of Hf or Zr could be checked. Other temperatures are nearly unchecked, and the cold values can be much lower still, as Si₃N₄'s was at 100 K.", "at_300_k_w_per_m_k": 0.664, "along_x_y_and_z_at_300_k_w_per_m_k": [0.756, 0.655, 0.58], "by_temperature_w_per_m_k": {"100 K": 0.339, "150 K": 0.461, "200 K": 0.547, "250 K": 0.613, "300 K": 0.664, "400 K": 0.739, "500 K": 0.79, "600 K": 0.826}}, "dielectric_response": {"method": "Perturbation theory in r²SCAN+rVV10 by our DFT code, on a shifted 2×2×2 mesh, with the ions' part from the harmonic modes at Γ. One soft mode can dominate that part in a cell.", "known_error": "These weren't themselves checked against measurements. In 356 oxide cells both constants were a median 2% above those of a method in VASP, whose static constant erred by about 25% against measured oxides. That one was 1.6 to 1.8 times too high for five of nine films with much La or Zr, and only 0.4 to 0.6 of the four highest measured constants, those of Nb₂O₅, SrTa₂O₆, LaLuO₃ and a bismuth borate.", "electronic_dielectric_constant": 2.17, "static_dielectric_constant": 3.74, "mean_born_charges_e": {"B": 2.25, "O": -1.61, "Si": 3.29, "Ti": 3.82}}, "run_times": ["r²SCAN+rVV10 relaxation, perturbation theory with a field and Allen–Feldman sums in our DFT code (97 atoms): 583 s on 16 vCPUs (AMD EPYC)."]}